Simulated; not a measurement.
{"formula": "Te2Se", "space_group": "P6_3mc", "property": "second-order optical susceptibility", "method": {"name": "r²SCAN perturbation theory to third order, for the electrons at low frequency with the ions held, on the structure from r²SCAN+rVV10", "program": "The DFT code, with our own scripts for the figures over directions", "known_error": "The error of these figures isn't known, since our tests against measurement counted no such run."}, "notes": ["The response has local fields but no excitons, and keeps r²SCAN's own gap, which is about 0.7 eV on its k-mesh, though a mesh can miss the band edges.", "If spin–orbit coupling, which this response leaves out, makes the real gap narrower than r²SCAN's is without it, the electrons' response is probably larger, and if it closes or inverts the gap these values don't hold.", "The remaining notes are on the crystal's structure and ground state.", "Without spin–orbit coupling, a narrow gap in r²SCAN+rVV10 of a compound of Sb, Te, Hg or Tl can be too wide as well as too narrow.", "With spin–orbit coupling a gap in r²SCAN+rVV10 is usually too narrow, so it needn't be nearer the real one than the gap without."], "caution": "Some of these results are doubtful; see the notes after them.", "structure": {"cell": {"a": 4.07, "c": 12.738}, "sites": [["Te", "2a", 0, 0, 0], ["Te", "2b", "1/3", "2/3", 0.1472], ["Se", "2b", "1/3", "2/3", 0.7738]], "relaxed_in": "r²SCAN+rVV10", "starting_structure": "a calculated one from the Open Quantum Materials Database"}, "values": {"powder_d_pm_per_V": null, "largest_d_with_pump_and_harmonic_polarised_alike_pm_per_V": null}, "ground_state": {"method": "r²SCAN+rVV10", "program": "dft", "energy_above_hull_meV_per_atom": 56, "magnetic_order": "none"}, "notes_on_the_results": {"notes": ["This run failed a check, so its figures are only in these notes, as calculated, and aren't given as values. In r²SCAN+rVV10 the least direct gap is only 0.65 eV, under our limit of 0.7 eV, below which a response of third order depends strongly on the gap, and may not be converged.", "d = χ⁽²⁾/2 in pm/V, with x along a and z along c: d₃₃ = −244, d₃₁ = −10.9, and symmetry gives the rest.", "Kurtz and Perry's root mean square over orientations, as for a powder, is 108 pm/V. With the pump and its harmonic polarised alike, d reaches 244 pm/V, along c.", "The electrons' refractive index at low frequency is 5.639 for light polarised across c and 4.133 along it. Miller's ratio, the powder's d over the cube of the mean susceptibility of 25.9, is 0.006 pm/V. The run bounds its own numerical error at 4.80 pm/V in an entry of d.", "The remaining notes are on the crystal's structure and ground state.", "The crystal's relaxation began in space group Cmc2_1 with 6 atoms in the primitive cell, and ended within 0.03 Å of the higher symmetry of space group P6_3mc.", "The crystal lies 56 meV per atom above another structure of this formula, one from our own calculations in space group C2, whose strongest bonds, judged by their lengths, form chains."]}, "run_times": {"this_property": ["r²SCAN DFPT Raman tensors and χ⁽²⁾ with their ground state (6 atoms, 72 k-points, 400-point k-mesh for the density and further k-points of its own for the field's response): 7.2 min on 16 vCPUs (AMD EPYC)."]}}